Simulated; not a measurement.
{"formula": "ScHf3Al8", "space_group": "R3m", "property": "plasma frequency and Fermi velocity", "method": {"name": "r²SCAN", "program": "The DFT code and BoltzTraP2 26.3.1", "known_error": "In our tests on 28 metals, its plasma frequencies missed the measured ones by 13% in the median and were mostly too high, most of all in the magnets Fe and FeSn, at 1.7 and 2.6 times the measured."}, "notes": ["BoltzTraP2 interpolated the bands from 290 irreducible k-points. The sums over the Fermi surface are at 300 K, without spin–orbit coupling. The plasma frequency is Drude's, unscreened. All electrons are taken to have one mean free path λ, which isn't calculated. Correlations that make electrons heavier are left out."], "values": {"plasma_frequency_eV": 2.5, "rms_fermi_velocity_1e5_m_per_s": 3.39, "resistivity_times_mean_free_path_1e-16_ohm_m2": 28.7, "lowest_plasma_frequency_eV": 2.47, "highest_plasma_frequency_eV": 2.55, "resistivity_times_mean_free_path_along_best_axis_1e-16_ohm_m2": 28.2, "resistivity_times_mean_free_path_along_worst_axis_1e-16_ohm_m2": 28.9}, "structure": {"cell": {"a": 5.273, "c": 25.838}, "sites": [["Sc", "3a", 0, 0, 0], ["Hf", "3a", 0, 0, 0.1255], ["Hf", "3a", 0, 0, 0.5002], ["Hf", "3a", 0, 0, 0.6242], ["Al", "3a", 0, 0, 0.3123], ["Al", "3a", 0, 0, 0.8124], ["Al", "9b", 0.1666, 0.8334, 0.3963], ["Al", "9b", 0.167, 0.833, 0.8953]], "relaxed_in": "r²SCAN", "starting_structure": "a calculated one from the Alexandria database"}, "ground_state": {"method": "r²SCAN", "program": "dft", "energy_above_hull_meV_per_atom": 6, "magnetic_order": "none"}, "notes_on_the_results": {"notes": ["The plasma frequency is 2.47 eV in the ab plane and 2.55 along c, with a root mean square of 2.50. On their own k-mesh, these sums have 0.36 states per eV and atom at the Fermi level.", "The resistivity times λ is 28.9 × 10⁻¹⁶ Ω m² in the ab plane and 28.2 along c, with a harmonic mean of 28.7."]}, "run_times": {"this_property": ["r²SCAN single point with band energies (12 atoms, 256 k-points, bands at 48 k-points): 26 s on 4 vCPUs (AMD EPYC).", "r²SCAN single point with band energies, 4 runs (12 atoms, 256 k-points): from 15 s (bands at 132 k-points) to 21 s (bands at 320 k-points) on 16 vCPUs (AMD EPYC), summing to 74 s.", "BoltzTraP2, band interpolation and Boltzmann transport, 3 runs (12 atoms, 5 bands): from 4 s (132 irreducible k-points) to 5 s (48 irreducible k-points) on 4 vCPUs (Intel Xeon), summing to 13 s.", "Together these used 22 vCPU-minutes."]}}